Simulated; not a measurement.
{"series": "Loss of NMe2 from MH2(NMe2) as a radical, in the gas", "what_changes": "the central atom, M", "about": "These values are gathered from the members' own records, and the series may have further members that aren't given here. A pair of members is compared in the methods that have both. The methods disagree on it if two put it in opposite orders, each by more than any stated margin, and it's otherwise too close to tell if one is within that margin. Signs are counted likewise. A percentage is null where the mean size is within the margin. Agreement between methods doesn't show that they're right.", "quantities": [{"quantity": "the reaction's enthalpy at 298 K, in kJ/mol", "methods_and_checks": ["Single points, in Gaussian bases, on PBE0-D3(BJ) structures, with shared vibrational and spin–orbit terms. CCSD(T) is in a triple-zeta basis, with MP2's correction to quadruple zeta. A member may never have been made. The check that follows covers only the members that are marked as within it. On 36 measured main-group bond enthalpies (nearly all to H, halogens or alkyls, and none of them to Ga or In), ωB97M-V is off by a mean of 10 kJ/mol (3.1%), and passes the marks that were set beforehand."], "members": [{"member": "BH2(NMe2)", "ωB97M-V": 559.2, "PBE0-D3(BJ)": 542.0, "r²SCAN-D4": 523.4, "ωB97M(2)": 561.6, "CCSD(T)": 553.9}, {"member": "AlH2(NMe2)", "ωB97M-V": 405.1, "PBE0-D3(BJ)": 378.1, "r²SCAN-D4": 371.0, "ωB97M(2)": 406.6, "CCSD(T)": 403.7}, {"member": "GaH2(NMe2)", "ωB97M-V": 334.8, "PBE0-D3(BJ)": 324.2, "r²SCAN-D4": 316.9, "ωB97M(2)": 348.4, "CCSD(T)": 350.5}, {"member": "InH2(NMe2)", "ωB97M-V": 266.3, "PBE0-D3(BJ)": 253.0, "r²SCAN-D4": 243.5, "ωB97M(2)": 276.0, "CCSD(T)": 274.9}, {"member": "PH2(NMe2)", "ωB97M-V": 280.6, "PBE0-D3(BJ)": 265.1, "r²SCAN-D4": 246.1, "ωB97M(2)": 284.8, "CCSD(T)": 276.0}, {"member": "AsH2(NMe2)", "ωB97M-V": 221.9, "PBE0-D3(BJ)": 215.6, "r²SCAN-D4": 200.7, "ωB97M(2)": 234.6, "CCSD(T)": 228.1}, {"member": "SbH2(NMe2)", "ωB97M-V": 199.9, "PBE0-D3(BJ)": 193.1, "r²SCAN-D4": 179.3, "ωB97M(2)": 211.4, "CCSD(T)": 207.1}, {"member": "BiH2(NMe2)", "ωB97M-V": 160.0, "PBE0-D3(BJ)": 155.9, "r²SCAN-D4": 144.5, "ωB97M(2)": 172.0, "CCSD(T)": 170.5}], "agreement": {"margin": 4.0, "all methods": {"on_each_member's_sign": {"agree": 8, "disagree": 0}, "on_each_pair's_order": {"agree": 27, "disagree": 0, "too_close_to_tell": 1}}, "PBE0-D3(BJ) against ωB97M-V": {"on_each_member's_sign": {"agree": 8, "disagree": 0}, "on_each_pair's_order": {"agree": 28, "disagree": 0}, "mean_difference": -12.6, "mean_absolute_difference_as_percent_of_the_mean_size": 4.2, "mean_absolute_difference_in_changes_between_members_as_percent_of_their_mean_size": 5.8}, "r²SCAN-D4 against ωB97M-V": {"on_each_member's_sign": {"agree": 8, "disagree": 0}, "on_each_pair's_order": {"agree": 27, "disagree": 0, "too_close_to_tell": 1}, "mean_difference": -25.3, "mean_absolute_difference_as_percent_of_the_mean_size": 8.3, "mean_absolute_difference_in_changes_between_members_as_percent_of_their_mean_size": 6.4}, "ωB97M(2) against ωB97M-V": {"on_each_member's_sign": {"agree": 8, "disagree": 0}, "on_each_pair's_order": {"agree": 28, "disagree": 0}, "mean_difference": 8.45, "mean_absolute_difference_as_percent_of_the_mean_size": 2.8, "mean_absolute_difference_in_changes_between_members_as_percent_of_their_mean_size": 3.9}, "CCSD(T) against ωB97M-V": {"on_each_member's_sign": {"agree": 8, "disagree": 0}, "on_each_pair's_order": {"agree": 27, "disagree": 0, "too_close_to_tell": 1}, "mean_difference": 4.61, "mean_absolute_difference_as_percent_of_the_mean_size": 2.5, "mean_absolute_difference_in_changes_between_members_as_percent_of_their_mean_size": 6.1}}}, {"quantity": "the length of the bond that breaks, in Å", "methods_and_checks": ["Relaxed in PBE0-D3(BJ), in the DFT code. On 33 measured gas-phase bond lengths, PBE0-D3(BJ) is off by a mean of 0.009 Å (0.5%), and passes the marks that were set beforehand."], "members": [{"member": "BH2(NMe2)", "PBE0-D3(BJ)": 1.384}, {"member": "AlH2(NMe2)", "PBE0-D3(BJ)": 1.771}, {"member": "GaH2(NMe2)", "PBE0-D3(BJ)": 1.81}, {"member": "InH2(NMe2)", "PBE0-D3(BJ)": 2.019}, {"member": "PH2(NMe2)", "PBE0-D3(BJ)": 1.702}, {"member": "AsH2(NMe2)", "PBE0-D3(BJ)": 1.851}, {"member": "SbH2(NMe2)", "PBE0-D3(BJ)": 2.033}, {"member": "BiH2(NMe2)", "PBE0-D3(BJ)": 2.143}]}]}